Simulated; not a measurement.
{"formula": "C9H14N4NiS4", "space_group": "P-1", "property": "refractive index and optical absorption", "method": {"name": "r²SCAN+rVV10 by independent particles, moved to HSE06's gap, without excitons, local fields, phonons or spin–orbit coupling", "program": "dft", "known_error": "In our tests on three crystals of molecules or rare-gas atoms the refractive index was 6 to 9% too high, partly because their relaxed cells are denser than the measured ones."}, "notes": ["The onsets rest on HSE06's gap, which is too narrow in such crystals, and leave out excitons, which lower a real edge and so take back much of that error, or reverse it. In our two tests, that gap lay 0.3 and 0.4 eV above the measured edge of absorption.", "Coordinates of k are in the reciprocal axes of the conventional cell.", "The remaining notes are on the crystal's structure and ground state.", "In a crystal of molecules, the gap in r²SCAN+rVV10 was typically 35 to 45% narrower than by G₀W₀ in our tests."], "structure": {"cell": {"a": 7.554, "b": 8.694, "c": 11.064, "alpha": 105.37, "beta": 103.74, "gamma": 96.82}, "sites": [["Ni", "2i", 0.1689, 0.386, 0.4227], ["C", "2i", 0.0207, 0.7289, 0.2263], ["C", "2i", 0.0887, 0.7425, 0.8326], ["C", "2i", 0.1042, 0.6544, 0.3275], ["C", "2i", 0.2267, 0.7691, 0.4517], ["C", "2i", 0.2427, 0.0634, 0.9803], ["C", "2i", 0.3274, 0.7196, 0.5629], ["C", "2i", 0.3444, 0.4735, 0.0845], ["C", "2i", 0.4066, 0.3971, 0.6706], ["C", "2i", 0.4444, 0.855, 0.6787], ["N", "2i", 0.0591, 0.5866, 0.8124], ["N", "2i", 0.0665, 0.4988, 0.3084], ["N", "2i", 0.3147, 0.5686, 0.5604], ["N", "2i", 0.4225, 0.5479, 0.6743], ["H", "2i", 0.0395, 0.6666, 0.1321], ["H", "2i", 0.0827, 0.8573, 0.2547], ["H", "2i", 0.1026, 0.0885, 0.9687], ["H", "2i", 0.129, 0.2832, 0.7867], ["H", "2i", 0.1423, 0.855, 0.4899], ["H", "2i", 0.2482, 0.4151, 0.1257], ["H", "2i", 0.2678, 0.5034, -0.0005], ["H", "2i", 0.2987, 0.0891, 0.904], ["H", "2i", 0.332, 0.1386, 0.0756], ["H", "2i", 0.3304, 0.8469, 0.4277], ["H", "2i", 0.4028, 0.8492, 0.7656], ["H", "2i", 0.4304, 0.9721, 0.6629], ["H", "2i", 0.41, 0.1571, 0.3033], ["H", "2i", 0.4396, 0.3949, 0.0576], ["S", "2i", 0.0173, 0.1661, 0.2778], ["S", "2i", 0.2463, 0.8573, 0.9822], ["S", "2i", 0.2678, 0.2372, 0.5394], ["S", "2i", 0.4734, 0.6634, 0.2009]], "relaxed_in": "r²SCAN+rVV10", "starting_structure": "a measured one from the Crystallography Open Database"}, "values": {"refractive_index_at_long_wavelengths": 1.94, "electronic_permittivity": 3.75, "refractive_index_at_589_nm": 2.01, "refractive_index_at_589_nm_by_polarisation": {"at 25° from a": 1.66, "at 39° from c": 2.12, "nearly perpendicular to the ac plane": 2.21}, "birefringence_at_long_wavelengths": 0.47, "birefringence_at_589_nm": 0.552, "abbe_number": 16, "onset_of_direct_absorption_at_1_per_μm_eV": 3.4, "onset_above_band_gap_eV": 0.12, "onset_of_direct_absorption_at_10_per_μm_eV": 3.9, "direct_absorption_at_589_nm_per_μm": 0, "efficiency_of_an_ideal_solar_cell_0.5_μm_thick_by_direct_absorption_percent": 1.4}, "ground_state": {"method": "r²SCAN+rVV10", "program": "dft", "energy_above_hull_meV_per_atom": 224, "magnetic_order": "none"}, "notes_on_the_results": {"notes": ["Every transition is moved up by 1.27 eV, which makes the least direct gap 3.37 eV, as in HSE06. The band gap in HSE06 is 3.28 eV, and without phonons nothing is absorbed between the two.", "The transition across r²SCAN+rVV10's least direct gap, at a point near k = (0.46, 0.45, −0.44), is weak: its Kane energy 2|p|²/m is 0.02 eV, as a mean over polarisations. That is summed over the 2 transitions within about 0.03 eV of the lowest. The first transition at that point whose mean Kane energy is 1 eV or more lies 1.50 eV higher.", "Some polarisation reaches 1 per μm at 3.37 eV, and at 3.79 eV all of them do, a spread of 0.42 eV. The first polarisation lies at 42° from b and the last at 37° from a, 60° apart. In between, the strongest absorption falls back to 1.4 per μm, at 3.59 eV.", "Up to 10 eV, the mean ε₂, smoothed by 0.1 eV, has 5 peaks, of which the lowest in energy and the most prominent are 3.3 at 4.1 eV, 5.1 at 5.0 eV, 5.7 at 6.0 eV and 2.6 at 7.7 eV.", "The remaining notes are on the crystal's structure and ground state.", "Its volume ends 5% smaller than in the measured structure from which it began. The calculation leaves out thermal and zero-point expansion."]}, "run_times": {"this_property": ["HSE06 single point with band energies (64 atoms, 18 k-points, bands at 7 k-points): 89 s on 32 vCPUs (Intel Xeon).", "r²SCAN+rVV10 single point with independent-particle optics (64 atoms, 30 k-points, 281 bands, k·p interpolation between the k-points): 80 s on 16 vCPUs (Intel Xeon).", "r²SCAN+rVV10 single point with independent-particle optics (64 atoms, 30 k-points, 1 k-point for the optics, 94 empty bands): 20 s on 16 vCPUs (AMD EPYC).", "Together these used 74 vCPU-minutes."]}}